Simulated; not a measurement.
{"formula": "HgGaSBr", "space_group": "P3m1", "property": "spin–orbit splittings at the band edges", "method": {"name": "r²SCAN with spin–orbit coupling", "program": "dft", "known_error": "In our tests on 11 semiconductors with no atom heavier than tellurium, r²SCAN's split-off energies were typically 5% under the measured ones (in Carrier and Wei, arXiv:cond-mat/0403409), while its gaps are usually too narrow, and its spin splittings have had only one test against measurement (Sakano et al., arXiv:1205.3005)."}, "notes": ["The bands, and so the gap, were made self-consistent with spin–orbit coupling, with no atom moved.", "The remaining notes are on the crystal's structure and ground state.", "Without spin–orbit coupling, a narrow gap in r²SCAN+rVV10 of a compound of Sb, Te, Hg or Tl can be too wide as well as too narrow."], "caution": "The crystal's structure or ground state is in some doubt; see the notes after the results.", "structure": {"cell": {"a": 3.641, "c": 9.265}, "sites": [["Hg", "1a", 0, 0, 0], ["Ga", "1b", "1/3", "2/3", 0.4375], ["S", "1c", "2/3", "1/3", 0.3293], ["Br", "1b", "1/3", "2/3", 0.682]], "relaxed_in": "r²SCAN+rVV10", "starting_structure": "a calculated one from the Alexandria database"}, "values": {"r²SCAN_gap_without_the_coupling_eV": 1.14, "r²SCAN_gap_with_the_coupling_eV": 1.13, "valence_top_at": "H", "conduction_bottom_at": "A", "valence_spin_splitting_meV": 17, "conduction_spin_splitting_meV": 0, "conduction_spin_splitting_coefficient_α_eV_Å": "under 0.05"}, "ground_state": {"method": "r²SCAN+rVV10", "program": "dft", "energy_above_hull_meV_per_atom": 64, "magnetic_order": "none"}, "notes_on_the_results": {"notes": ["Without the coupling, neither edge is a threefold level that lies clear of the other bands, so no split-off energy is given.", "Spins at the valence edge: the band's two branches lie 17 meV apart, with their spins along [0 0 1]. The edge is a valley away from the k-points at which time reversal makes them meet, so it has no linear coefficient. Of such points the band comes nearest to the edge at M, 370 meV lower, near which its branches part by 2αk, with α of 0.11 eV Å roughly along [1 3 −1] and next to nothing across it.", "Spins at the conduction edge: the band's two branches lie within 1 meV of each other. Near A they have no splitting that is linear in k, or one with a coefficient under 0.05 eV Å.", "The remaining notes are on the crystal's structure and ground state.", "The crystal's relaxation moved far from the starting structure.", "The crystal's relaxation began in space group Cm with 4 atoms in the primitive cell, and ended within 0.03 Å of the higher symmetry of space group P3m1."]}, "run_times": {"this_property": ["r²SCAN single point, 2 runs (4 atoms): 8 s (98 k-points) and 18 s (336 k-points) on 4 vCPUs (Intel Xeon).", "r²SCAN single point with band energies, 3 runs (4 atoms, 98 k-points): from 9 s (bands at 30 k-points) to 17 s (bands at 165 k-points) on 4 vCPUs (Intel Xeon), summing to 40 s.", "r²SCAN+SOC single point with band energies (4 atoms, 98 k-points, with a search for the band edges over many further k-points): 13 s on 16 vCPUs (Intel Xeon).", "Together these used 7.9 vCPU-minutes."]}}